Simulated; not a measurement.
{"formula": "Cs3Ga2F9", "space_group": "P6_3/mmc", "property": "large polarons", "method": {"name": "r²SCAN, by Fröhlich's model and Feynman's solution of it, from the band masses, the Born charges and the vibrations at Γ", "program": "dft", "known_error": "In our tests on six simple semiconductors and halides, the electrons' coupling lay within 20% of the value that follows from measurements in five (listed by Devreese, arXiv:cond-mat/0004497) and was half of it in CuCl (whose measured phonon we took from memory), and holes, edges of d or f bands and compounds of Pb, Bi or Po weren't tested."}, "notes": ["Masses are in electron masses, at the polar phonons' energy from each band edge, and α is the Fröhlich coupling. The model leaves out short-range forces, which can trap a carrier whatever its α.", "The remaining notes are on the crystal's structure and ground state.", "The gap of a halide in r²SCAN is typically 25 to 35% too narrow, by our tests."], "caution": "Some of these results are doubtful; see the notes after them.", "values": {"electron_frohlich_coupling": 5.04, "electron_polaron_binding_meV": 155, "electron_polaron_mass_m_e": 2.1, "hole_frohlich_coupling": 24.7, "hole_polaron_binding_meV": null, "hole_polaron_mass_m_e": null, "mean_longitudinal_polar_phonon_meV": 29}, "structure": {"cell": {"a": 6.309, "c": 14.702}, "sites": [["Cs", "2c", "1/3", "2/3", 0.25], ["Cs", "4f", "1/3", "2/3", 0.5665], ["Ga", "4e", 0, 0, 0.1533], ["F", "6h", 0.8695, 0.739, 0.25], ["F", "12k", 0.1481, 0.2962, 0.0955]], "relaxed_in": "r²SCAN", "starting_structure": "a calculated one from the Materials Cloud three-dimensional crystals database, as copied in the data set Massive Atomic Diversity"}, "ground_state": {"method": "r²SCAN", "program": "dft", "energy_above_hull_meV_per_atom": 0, "magnetic_order": "none"}, "notes_on_the_results": {"notes": ["ε∞ is 2.20 and ε₀ is 6.50, and 1/ε∞ − 1/ε₀, as a mean over directions, is 0.301. The longitudinal polar modes that screen most lie between 12 and 71 meV. One mean stands for them only roughly.", "Electrons, at Γ: the conductivity mass is 0.53, and α uses ⟨√m⟩² = 0.52. Summed over the polar modes, α is 5.04, and with a mean phonon of 29 meV the length √(ħ/2mω) is 16.0 Å. The polaron is bound by 155 meV, and its mass is 2.1.", "Holes, at H: the conductivity mass is 15, and α uses ⟨√m⟩² = 12, over 2 bands. Summed over the polar modes, α is 24.67, and with a mean phonon of 29 meV the length √(ħ/2mω) is 3.3 Å. The polaron is bound by 1930 meV, and its mass is 100000. The bands' mixing, which is left out, would make the polaron heavier. By direction and band, the masses run from about 4.6 to 37 or more, so one mass stands for them only roughly. The polaron's binding and mass count as no value, since so strongly coupled a carrier may well trap itself and hop, which a large polaron's model doesn't describe.", "Each band within 0.12 eV of an edge is calculated out to 0.4 Å⁻¹ from it, and interpolated smoothly between the calculated directions. The conductivity mass is from the carriers' mean squared speed in those bands, by Boltzmann's weights. Their kT is set to two fifths of the phonons' energy, so that a parabolic band's current would be carried at that energy.", "For the coupling and the range of masses, a band is taken as a parabola in each direction, which understates α and the polaron's mass where it flattens further out. Where it doesn't reach the phonons' energy, the parabola is fitted where it comes nearest to that, and is rough. In the coupling, a split-off band counts by its Boltzmann factor at 300 K, or is left out if it's over 0.04 eV away and flat in some direction. A polaron's mass is the conductivity mass times the factor that Feynman's whole solution gives for the ellipsoid that best fits its band."]}, "run_times": {"this_property": ["r²SCAN DFPT Γ-point phonons, permittivity and Born charges with their ground state (28 atoms, 32 k-points, further k-points of its own for the field's response): 65 s on 16 vCPUs (AMD EPYC).", "r²SCAN single point with band energies, 2 runs (28 atoms, 32 k-points): 15 s (bands at 57 k-points) and 18 s (bands at 42 k-points) on 16 vCPUs (AMD EPYC).", "r²SCAN single point with band energies (28 atoms, 32 k-points, bands at 1 k-point): 13 s on 4 vCPUs (AMD EPYC).", "Together these used 27 vCPU-minutes."]}}